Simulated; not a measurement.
{"formula": "PtIn5", "space_group": "I4/mcm", "property": "relaxed structure and formation energy", "method": {"name": "r²SCAN", "program": "dft", "known_error": "On alloys and other crystals with few anions or none in our tests, it missed measured formation enthalpies by 0.05 eV per atom and volumes by 1.5% on average. Its competing phases and elements may have used any of our builds. Put on one zero, their energies agreed within 0.13 meV per atom in nine of ten, but about one magnetic run in fifty ended in another state."}, "notes": ["A learned potential took the relaxation's first steps, and DFT finished it. No distortion of lower symmetry was looked for, except any that an order of spins or orbitals brings, so the crystal may be unstable against one.", "The values with spin–orbit coupling rest on a further run, with no atom moved. All the others leave it out.", "The hull is built from a list of measured and predicted phases of these elements, in the same method. Most of those were relaxed by a learned potential and then loosely by DFT, which in a few left the potential's cell as it was.", "In our tests the cohesive energies of 22 transition metals missed by 0.4 eV per atom on average, and a compound carries its elements' errors in proportion.", "The states at the Fermi level are averaged over about 0.1 eV.", "A label such as In1 counts that element's sites, in the structure's order.", "The formation energy is relative to fcc Pt and tetragonal In.", "Our list of phases has no other structure of this formula, so none was compared."], "structure": {"cell": {"a": 7.107, "c": 10.995}, "sites": [["Pt", "4a", 0, 0, 0.25], ["In", "4c", 0, 0, 0], ["In", "16l", 0.1502, 0.6502, 0.1426]], "relaxed_in": "r²SCAN", "before_relaxation": {"source": "a guess, made by putting other elements into a known structure and scaling its cell", "space_group": "I4/mcm", "cell": {"a": 7.195, "c": 11.283}, "sites": [["Pt", "4a", 0, 0, 0.25], ["In", "4c", 0, 0, 0], ["In", "16l", 0.1485, 0.6485, 0.1412]]}}, "values": {"formation_energy_eV_per_atom": -0.272, "energy_above_hull_meV_per_atom": 39, "cohesive_energy_eV_per_atom": 3.22, "band_gap_eV": 0.0, "states_at_fermi_level_per_eV_per_atom": 0.18, "unenhanced_sommerfeld_coefficient_mJ_per_K2_per_mol_of_atoms": 0.43, "density_g_per_cm3": 9.2, "volume_Å3_per_atom": 23.14, "magnetic_order": "none", "formation_energy_with_spin_orbit_eV_per_atom": -0.262, "band_gap_with_spin_orbit_eV": 0.0, "states_at_fermi_level_with_spin_orbit_per_eV_per_atom": 0.18, "dimensions_of_bonding": 3, "is_polar": false, "nearest_neighbours_Å": {"Pt–In": 2.75}, "neighbours": {"Pt": "10 In (2 at 2.75 and 8 at 2.95 Å)", "In1": "2 Pt at 2.75 Å (180° apart) and 8 In at 3.13 Å", "In2": "2 Pt at 2.95 Å and 7 In at 3.02 to 3.18 Å"}, "lowest_mixture_of_other_formulas": [{"formula": "PtIn4", "space_group": "R-3m", "share_of_atoms": 0.833, "formation_energy_eV_per_atom": -0.373, "structure_is_from": "our own calculations"}, {"formula": "In", "share_of_atoms": 0.167}], "energy_above_that_mixture_meV_per_atom": 39}, "notes_on_the_results": {"notes": ["The relaxed crystal is itself among the listed phases, one from Alexandria.", "No moments survive from a start with parallel spins.", "Its electrons could fill whole bands, but these overlap the next by at least 0.92 eV."]}, "run_times": {"relaxation_and_ground_state": ["The learned potential PET-MAD, first guess at the structure, which DFT may not use (12 atoms): 12 s on 4 vCPUs (Intel Xeon).", "r²SCAN single point, 4 runs (12 atoms): from 8 s (5×5×5 k-mesh, light settings) to 23 s (7×7×7 k-mesh) on 4 vCPUs (Intel Xeon), summing to 60 s.", "r²SCAN relaxation (12 atoms, 144 k-points, 4 steps): 8 s on 16 vCPUs (Intel Xeon).", "r²SCAN single point with band energies, 3 runs (12 atoms, 200 k-points): from 14 s (bands at 68 k-points) to 32 s (bands at 261 k-points) on 16 vCPUs (Intel Xeon), summing to 66 s.", "r²SCAN single point with band energies (12 atoms, 200 k-points, bands at 35 k-points): 25 s on 4 vCPUs (Intel Xeon).", "r²SCAN single point with density of states (12 atoms, 75 k-points, 600-point k-mesh for the density of states): 19 s on 4 vCPUs (Intel Xeon).", "r²SCAN+SOC single point with density of states (12 atoms, 75 k-points, 600-point k-mesh for the density of states): 33 s on 16 vCPUs (Intel Xeon).", "Together these used 36 vCPU-minutes."]}}